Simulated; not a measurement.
{"formula": "K2U3N6", "space_group": "C2/m", "property": "electric field gradients and quadrupole couplings", "method": {"name": "r²SCAN", "program": "dft", "known_error": "In our tests on 74 crystals, none a known magnet or with a U, 83 quadrupole couplings lay typically 10% from the measured ones, but small ones can be far off, and in four salts with nearly degenerate d orbitals Fe's Mössbauer splittings were mostly 1.6 to 3 times too large."}, "notes": ["The gradients are for atoms at rest. Vzz is the tensor's principal value of largest size. A coupling is the size of eQVzz/h, for the isotope's tabulated quadrupole moment Q (Stone, IAEA, INDC(NDS)-0833, 2021). A site's number counts its element's sites in the structure's order.", "Spin–orbit coupling is left out, which can move the gradients at and beside U. In our tests it moved some heavy elements' by next to nothing, and Bi's in Bi₂Se₃ by over half.", "The gradients are those of the magnetic state, whose order, uneven filling of the orbitals or slight distortion can give a site a gradient or an asymmetry that the structure's symmetry forbids. Where it makes a site's atoms differ, the largest is given. An NQR line leaves out the hyperfine field of that order, which would split it.", "The remaining notes are on the crystal's structure and ground state.", "A partly filled 5f shell has several states in r²SCAN, and a calculation can end in one that is up to 0.1 eV per atom above the lowest, with another gap and another ranking of the magnetic orders. In our tests against measurement, r²SCAN bound U₂N₃ too strongly, by 0.12 to 0.15 eV per atom, though it had UN's formation energy right.", "The ground state's moments on uranium are the spins alone, without the orbital moments that spin–orbit coupling brings. The real moments on uranium, and their order, may be quite different, or they may vanish.", "r²SCAN puts the filled 5f levels of uranium too high and the empty ones too low, so the real gap may be much wider than r²SCAN's.", "The ground state's two gaps alone don't show whether spin–orbit coupling has inverted the bands.", "With spin–orbit coupling a gap in r²SCAN is usually too narrow, unless the bands are inverted, so it needn't be nearer the real one than the gap without.", "r²SCAN can choose the wrong magnetic order, or give one to a crystal that really has none."], "values": {"sites": {"K": {"Vzz_1e21_V_per_m2": -3.72, "asymmetry": 0.04, "isotope": "39K", "quadrupole_coupling_size_MHz": 5.42, "highest_NQR_line_MHz": 2.71}, "U1": {"Vzz_1e21_V_per_m2": null}, "U2": {"Vzz_1e21_V_per_m2": null}, "N1": {"Vzz_1e21_V_per_m2": 1.46, "asymmetry": 0.07, "Vzz_axis": "at 66° to its shortest bond (to U)", "isotope": "14N", "quadrupole_coupling_size_MHz": 0.719, "highest_NQR_line_MHz": 0.552}, "N2": {"Vzz_1e21_V_per_m2": 1.61, "asymmetry": 0.39, "Vzz_axis": "at 66° to its shortest bond (to U)", "isotope": "14N", "quadrupole_coupling_size_MHz": 0.797, "highest_NQR_line_MHz": 0.675}}}, "structure": {"cell": {"a": 6.07, "b": 10.587, "c": 6.747, "beta": 106.88}, "sites": [["K", "4g", 0, 0.1666, 0], ["U", "2c", 0, 0, 0.5], ["U", "4h", 0, 0.333, 0.5], ["N", "4i", 0.2655, 0, 0.352], ["N", "8j", 0.2108, 0.1674, 0.6504]], "relaxed_in": "r²SCAN", "starting_structure": "a calculated one from the Alexandria database"}, "ground_state": {"method": "r²SCAN", "program": "dft", "energy_above_hull_meV_per_atom": 47, "magnetic_order": "antiferromagnetic"}, "notes_on_the_results": {"notes": ["In 10²¹ V/m², Vzz comes out as +94.9 (asymmetry 0.09) at U1 and +90.2 (asymmetry 0.08) at U2. That isn't given as a value, since the f shell may be partly filled, and this calculation can't be relied on for which of its orbitals are filled.", "By Löwdin's projections, N1's p orbital along the axis of Vzz holds 1.34 electrons, and the two across it 1.32 each on average; N2's p orbital along the axis of Vzz holds 1.33 electrons, and the two across it 1.33 each on average. These counts move charge from anions to cations, so they compare only between sites with like neighbours, and to about 0.03 electron. In our tests an imbalance of under 0.2 electron followed the gradient poorly."]}, "run_times": {"this_property": ["r²SCAN single point with electric field gradients (11 atoms, 192 k-points, spin-polarised): 64 s on 16 vCPUs (Intel Xeon).", "r²SCAN single point (11 atoms, 192 k-points, spin-polarised): 54 s on 16 vCPUs (Intel Xeon).", "Together these used 31 vCPU-minutes."]}}